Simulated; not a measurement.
{"formula": "ThNi2Si2", "space_group": "I4/mmm", "property": "Bader charges", "method": {"name": "r²SCAN, with Bader's analysis of the density", "program": "our DFT code", "known_error": "In our tests on over 100 crystals, our DFT code's and VASP's mean charges of an element differed by 0.01 e in the median, and by about 0.3 e at most, in perchlorates, where our DFT code's match a calculation with all the electrons."}, "notes": ["A Bader charge is not an oxidation state: in a salt it's usually smaller, and in an alloy it also counts how the atoms share the space.", "Our own script averages the atoms' charges, and gives any maximum of the density on a bond between two like atoms of a non-metal or metalloid to those atoms.", "Electrons between the atoms, as in an electride, count as an atom's unless the density has a maximum there.", "The values leave out spin–orbit coupling.", "The remaining notes are on the crystal's structure and ground state.", "A real form can lie above another if it is made at high pressure or temperature. DFT can also misrank two forms, as r²SCAN puts rutile above anatase, and hcp Co above bcc."], "caution": "The crystal's structure or ground state is in some doubt; see the notes after the results.", "structure": {"cell": {"a": 4.074, "c": 9.499}, "sites": [["Th", "2a", 0, 0, 0], ["Ni", "4d", 0, 0.5, 0.25], ["Si", "4e", 0, 0, 0.369]], "relaxed_in": "r²SCAN", "starting_structure": "a measured one from the Crystallography Open Database"}, "values": {"mean_charges_e": {"Th": 1.83, "Ni": -0.57, "Si": -0.34}, "mean_basin_volumes_Å3": {"Th": 20.5, "Ni": 13.6, "Si": 15.6}}, "ground_state": {"method": "r²SCAN", "program": "our DFT code", "energy_above_hull_meV_per_atom": 14, "magnetic_order": "none"}, "notes_on_the_results": {"notes": ["The remaining notes are on the crystal's structure and ground state.", "The crystal lies 14 meV per atom above another structure of this formula, one built by analogy with a form of ThPt₂Si₂, in space group P4/nmm."]}, "run_times": {"this_property": ["Our DFT code, r²SCAN single point with Bader charges (5 atoms, 1,152 k-points): 15 s on 4 vCPUs (AMD EPYC)."]}}